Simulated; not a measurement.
{"material": "Pb(111) on B-ended W₂B(001) (CuAl₂ structure)", "family": "metal films on borides", "design": {"metal": "Pb(111)", "substrate": "W2B(001):B"}, "interface": "Pb(111) on B-ended W₂B(001) (CuAl₂ structure)", "metal_structure": "fcc", "model": "A clean film on a clean face, at 0 K. It is strained to a common cell with at least six of its atoms to a layer, and never to a smaller one or a multiple of that, even where the two lattices match, so it usually meets the face at many different sites. The work of adhesion is the work to part them, or twice the metal's surface energy if that is less. The contact angle follows from it by the Young–Dupré equation.", "method": "r²SCAN+rVV10 with PAW at 450 eV, in the DFT code. The learned potential PET-MAD searched for the face's reconstruction and the film's placing, and DFT relaxed the lowest that it found, with the ceramic's lower half held and the film's outer layers rigid. There is no dipole correction. Each material's crystal and surface energy, and an insulator's band edges, were calculated once beforehand, and aren't among this design's timed runs.", "check_against_measurements": {"summary": "The work of adhesion was compared with published wetting, mostly read at second hand (Samsonov 1973, Passerone 2006 and 2007, and others). Nearly all is of liquid drops, whose works were divided by 0.78, the median ratio of the liquids' measured tensions to the calculated surface energies. On 18 pairs, changes were 1.21 J/m² off, against 1.36 for predicting none. All 18 were calculated to wet fully, though 13 were measured at over 90°, perhaps on oxidised faces. Each value is then twice the metal's surface energy, whatever the substrate. With one disputed pair, Cu on TiB₂, the method is no better than predicting no change. The height is unchecked. Those pairs are all on TiB₂, ZrB₂ and HfB₂, so the other borides are unchecked, as are films of Sb, Bi and compounds.", "properties": {"work of adhesion": {"bar": "missed, with an error in a change of 1.21 J/m² where at most 0.45 was allowed, and 55% of signs right where 80% were needed", "least_change_taken_as_resolved": "1.3 J/m²"}}}, "warnings": ["This face's ending names its highest atoms, or an ionic crystal's highest cation, which needn't make up its whole outer plane.", "To fit the cell, the film is strained by over 7% in one direction, far more than a thick film would hold. The work to part is that strained film's, while the metal's surface energy, which sets the contact angle and caps the work of adhesion, is the unstrained one."], "work_of_adhesion_J_per_m2": 0.93, "work_to_part_J_per_m2": 1.38, "work_to_part_before_sides_relax_J_per_m2": 1.63, "work_to_part_by_PET_MAD_J_per_m2": 1.1, "given_back_as_sides_relax_J_per_m2": {"film": 0.24, "ceramic": 0.02}, "contact_angle_degrees": 0, "metal_surface_energy_J_per_m2": 0.47, "ceramic_surface_energy_mean_of_both_faces_J_per_m2": 3.58, "first_layer_above_highest_ceramic_atom_angstrom": 2.14, "first_layer_to_nearest_ceramic_atom": {"Pb–W": {"least_angstrom": 2.92, "mean_angstrom": 3.1, "film_atoms": 6, "film_atoms_near_the_least": 4, "near_means_within_angstrom": 0.35}, "Pb–B": {"least_angstrom": 2.59, "mean_angstrom": 2.74, "film_atoms": 6, "film_atoms_near_the_least": 6, "near_means_within_angstrom": 0.35}}, "in_the_top_angstrom_of_a_cell_of_the_bare_face": "2 B and 4 W", "area_angstrom2": 61.6, "film_principal_strains": [0.0564, -0.0851], "angle_as_laid_between_film_shortest_in_plane_bond_and_face_shortest_repeat_degrees": 0.0, "k_mesh": [5, 3, 1], "crystals": ["W₂B is indexed in I4/mcm, with a = 5.551 Å, c = 4.748 Å, as DFT relaxed it. It started from the Crystallography Open Database's entry 1511333, which PET-MAD relaxed first."], "structure_relaxed_by_PET_MAD": {"cell_angstrom": [[5.551, 0.0, 0.0], [0.0, 11.102, 0.0], [0.0, 0.0, 29.92]], "elements": ["W", "W", "W", "W", "W", "W", "W", "W", "B", "B", "B", "B", "W", "W", "W", "W", "W", "W", "W", "W", "B", "B", "B", "B", "W", "W", "W", "W", "W", "W", "W", "W", "B", "B", "B", "B", "W", "W", "W", "W", "W", "W", "W", "W", "B", "B", "B", "B", "Pb", "Pb", "Pb", "Pb", "Pb", "Pb", "Pb", "Pb", "Pb", "Pb", "Pb", "Pb", "Pb", "Pb", "Pb", "Pb", "Pb", "Pb", "Pb", "Pb", "Pb", "Pb", "Pb", "Pb"], "positions_angstrom": [[4.522, 1.905, 5.502], [4.522, 7.456, 5.502], [1.036, 3.651, 5.5], [1.036, 9.202, 5.5], [1.902, 1.037, 5.5], [1.902, 6.588, 5.5], [3.643, 4.522, 5.502], [3.643, 10.073, 5.502], [2.777, 2.777, 6.728], [2.777, 8.328, 6.728], [0.0, 0.002, 6.361], [0.0, 5.552, 6.361], [1.798, 4.615, 7.799], [1.798, 10.165, 7.799], [3.756, 0.938, 7.797], [3.756, 6.488, 7.797], [4.614, 3.754, 7.798], [4.614, 9.304, 7.798], [0.937, 1.797, 7.798], [0.937, 7.348, 7.798], [0.0, 0.0, 9.002], [0.0, 5.551, 9.002], [2.775, 2.775, 9.002], [2.775, 8.326, 9.002], [4.599, 1.833, 10.201], [4.608, 7.4, 10.203], [0.927, 3.704, 10.173], [0.954, 9.267, 10.217], [1.844, 0.94, 10.202], [1.835, 6.508, 10.202], [3.696, 4.619, 10.174], [3.72, 10.157, 10.218], [2.774, 2.767, 11.371], [2.781, 8.329, 11.409], [0.007, 0.002, 11.39], [-0.002, 5.565, 11.359], [1.824, 4.606, 12.515], [1.854, 10.163, 12.599], [3.734, 0.957, 12.602], [3.716, 6.478, 12.558], [4.603, 3.726, 12.516], [4.631, 9.272, 12.593], [0.944, 1.851, 12.559], [0.958, 7.376, 12.606], [0.029, 0.013, 13.291], [-0.008, 5.511, 13.307], [2.768, 2.819, 13.307], [2.801, 8.319, 13.294], [7.291, 8.879, 15.673], [4.643, 7.177, 15.337], [7.41, 12.336, 15.376], [4.507, 10.618, 15.631], [7.486, 16.447, 15.383], [4.694, 14.166, 15.402], [5.011, 8.825, 18.704], [7.786, 6.954, 18.675], [5.01, 12.587, 18.626], [7.786, 10.723, 18.71], [5.017, 16.248, 18.328], [7.791, 14.422, 18.479], [7.185, 8.858, 21.56], [4.41, 7.008, 21.56], [7.185, 12.558, 21.56], [4.41, 10.708, 21.56], [7.185, 16.259, 21.56], [4.41, 14.409, 21.56], [9.035, 8.858, 24.42], [6.26, 7.008, 24.42], [9.035, 12.558, 24.42], [6.26, 10.708, 24.42], [9.035, 16.259, 24.42], [6.26, 14.409, 24.42]]}, "structure_relaxed_by_DFT": {"cell_angstrom": [[5.551, 0.0, 0.0], [0.0, 11.102, 0.0], [0.0, 0.0, 29.92]], "elements": ["W", "W", "W", "W", "W", "W", "W", "W", "B", "B", "B", "B", "W", "W", "W", "W", "W", "W", "W", "W", "B", "B", "B", "B", "W", "W", "W", "W", "W", "W", "W", "W", "B", "B", "B", "B", "W", "W", "W", "W", "W", "W", "W", "W", "B", "B", "B", "B", "Pb", "Pb", "Pb", "Pb", "Pb", "Pb", "Pb", "Pb", "Pb", "Pb", "Pb", "Pb", "Pb", "Pb", "Pb", "Pb", "Pb", "Pb", "Pb", "Pb", "Pb", "Pb", "Pb", "Pb"], "positions_angstrom": [[4.522, 1.905, 5.502], [4.522, 7.456, 5.502], [1.036, 3.651, 5.5], [1.036, 9.202, 5.5], [1.902, 1.037, 5.5], [1.902, 6.588, 5.5], [3.643, 4.522, 5.502], [3.643, 10.073, 5.502], [2.777, 2.777, 6.728], [2.777, 8.328, 6.728], [0.0, 0.002, 6.361], [0.0, 5.552, 6.361], [1.798, 4.615, 7.799], [1.798, 10.165, 7.799], [3.756, 0.938, 7.797], [3.756, 6.488, 7.797], [4.614, 3.754, 7.798], [4.614, 9.304, 7.798], [0.937, 1.797, 7.798], [0.937, 7.348, 7.798], [0.0, 0.0, 9.002], [0.0, 5.551, 9.002], [2.775, 2.775, 9.002], [2.775, 8.326, 9.002], [4.598, 1.822, 10.198], [4.604, 7.386, 10.194], [0.941, 3.713, 10.177], [0.954, 9.277, 10.203], [1.833, 0.948, 10.196], [1.829, 6.512, 10.199], [3.711, 4.61, 10.177], [3.723, 10.148, 10.203], [2.776, 2.769, 11.363], [2.779, 8.326, 11.384], [0.005, 0.003, 11.369], [-0.001, 5.558, 11.35], [1.833, 4.598, 12.519], [1.843, 10.15, 12.571], [3.736, 0.957, 12.569], [3.732, 6.496, 12.562], [4.607, 3.725, 12.522], [4.616, 9.278, 12.562], [0.962, 1.834, 12.564], [0.966, 7.37, 12.573], [0.018, 0.003, 13.304], [0.007, 5.516, 13.314], [2.784, 2.81, 13.32], [2.793, 8.328, 13.31], [7.335, 8.914, 15.67], [4.688, 7.208, 15.332], [7.462, 12.349, 15.396], [4.551, 10.608, 15.636], [7.575, 16.474, 15.345], [4.779, 14.138, 15.354], [5.0, 8.81, 18.706], [7.769, 6.901, 18.69], [4.988, 12.632, 18.572], [7.776, 10.731, 18.701], [5.002, 16.272, 18.029], [7.772, 14.449, 18.641], [7.164, 8.853, 21.508], [4.389, 7.002, 21.508], [7.164, 12.553, 21.508], [4.389, 10.703, 21.508], [7.164, 16.254, 21.508], [4.389, 14.404, 21.508], [9.014, 8.853, 24.368], [6.239, 7.002, 24.368], [9.014, 12.553, 24.368], [6.239, 10.703, 24.368], [9.014, 16.254, 24.368], [6.239, 14.404, 24.368]]}, "work_of_adhesion_is_capped": "The calculated work to part is larger than the metal's own work of cohesion, so the work of adhesion is the latter. The work to part is the interface's, and a margin of under about 0.1 J/m² doesn't settle which would break first.", "run_times": ["search of a film's placings with PET-MAD (72 atoms): 45 s on 16 vCPUs (AMD EPYC).", "r²SCAN+rVV10 relaxation of a slab, 5 runs (24 to 72 atoms): 56 to 367 s each on 16 vCPUs (AMD EPYC, Intel Xeon)."]}